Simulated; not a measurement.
{"formula": "Cs2RbRhF6", "space_group": "Fm-3m", "property": "refractive index and optical absorption", "method": {"name": "r²SCAN by independent particles, moved to HSE06's gap, without excitons, local fields, phonons or spin–orbit coupling", "program": "dft", "known_error": "In our tests on 54 crystals with direct gaps over 1.2 eV, it missed the refractive index measured below the gap by 3% on average, while Abbe numbers were about a quarter too high, and absorption near the edge was often only half the measured."}, "notes": ["If this gap lies between the filled and the empty d levels of Rh, excitations within that shell can absorb light far below it.", "The onsets share the error of HSE06's gap. In our tests on 13 compounds of Ru, Rh or Os without moments, to which it gave under 2.3 eV, HSE06's gap was always wider than the measured one, by 0.35 eV on average.", "The remaining notes are on the crystal's structure and ground state.", "In our tests on compounds of Rh, Ir, Pd, Pt or Au with oxygen or a halogen, the gap in r²SCAN was typically 30 to 50% narrower than HSE06's, which may itself be too wide."], "caution": "Some of these results are doubtful; see the notes after them.", "structure": {"cell": {"a": 9.25}, "sites": [["Cs", "8c", 0.25, 0.25, 0.25], ["Rb", "4a", 0, 0, 0], ["Rh", "4b", 0.5, 0.5, 0.5], ["F", "24e", 0.2853, 0, 0]], "relaxed_in": "r²SCAN", "starting_structure": "a calculated one from the Open Quantum Materials Database"}, "values": {"refractive_index_at_long_wavelengths": 1.55, "electronic_permittivity": 2.4, "refractive_index_at_589_nm": 1.56, "abbe_number": 69, "onset_of_direct_absorption_at_1_per_μm_eV": 7.84, "onset_above_band_gap_eV": 3.15, "onset_of_direct_absorption_at_10_per_μm_eV": 8.07, "direct_absorption_at_589_nm_per_μm": 0, "efficiency_of_an_ideal_solar_cell_0.5_μm_thick_by_direct_absorption_percent": 0.0}, "ground_state": {"method": "r²SCAN", "program": "dft", "energy_above_hull_meV_per_atom": 0, "magnetic_order": "none"}, "notes_on_the_results": {"notes": ["Every transition is moved up by 1.89 eV, which makes the least direct gap 4.69 eV, as in HSE06. That is also its band gap.", "The transition across r²SCAN's least direct gap, at X, is forbidden or nearly so: its Kane energy 2|p|²/m is under 0.01 eV. No transition at that point up to 3.0 eV higher has a mean Kane energy of 1 eV.", "Direct absorption that is under 1 per μm, but can still matter in a thick piece, begins at the least direct gap of 4.69 eV.", "Up to 12 eV, the mean ε₂, smoothed by 0.1 eV, has peaks of 3.9 at 8.2 eV and 5.5 at 9.1 eV.", "Spin–orbit coupling, which is left out, narrows the least direct gap by 0.12 eV, and may move the onsets by as much."]}, "run_times": {"this_property": ["HSE06 single point (10 atoms, 4×4×4 k-mesh): 8 s on 16 vCPUs (AMD EPYC).", "r²SCAN single point with independent-particle optics (10 atoms, 5×5×5 k-mesh, 87 bands, k·p interpolation between the k-points): 16 s on 4 vCPUs (AMD EPYC).", "r²SCAN single point with independent-particle optics (10 atoms, 5×5×5 k-mesh, 1 k-point for the optics, 24 empty bands): 6 s on 4 vCPUs (AMD EPYC).", "Together these used 3.6 vCPU-minutes."]}}